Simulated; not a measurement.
{"formula": "GdCd4O(BO3)3", "space_group": "Cm", "property": "an insulator's band gap by Slater's half-occupation idea, a semilocal stand-in for GW", "method": {"name": "the DFT-1/2 method, starting from the crystal as relaxed in r²SCAN", "program": "VASP 6.6.1; Quantum ESPRESSO 7.5 for the free atoms' tabulated potentials", "run_in": "PBEsol-1/2", "in_general": "Ferreira, Marques and Teles's method (2008) adds to PBEsol the change in an atom's potential on losing half an electron, cut off to give the widest gap. It is self-consistent, without spin–orbit coupling. Against Tran and Blaha's measured gaps (2017), ours average 0.3 eV too wide for 32 semiconductors (at worst 1.0), and too narrow for five wide-gap oxides (0.5), seven wide-gap halides (1.0), and copper(I) oxide and halides (0.9). Quantum ESPRESSO's atomic code gives that change in the potential, and VASP the levels. Our own scripts trim the change, add it to the PAW data, choose the shells and radii, and find the band edges.", "caveats": ["The method is poor for magnets. In our tests the gaps of Fe₂O₃, MnO and NiO lay 0.6, 1.6 and 3.3 eV under the measured ones, Cr₂O₃'s wasn't widened, and CoO's and EuO's stayed closed. Both spins have the same correction here, but Doumont, Tran and Blaha (2019) did little better on the first five with one that depends on the spin. It can also err the other way: ferromagnetic GdN got a least direct gap of 1.9 eV, for a measured optical gap of 0.9 (Trodahl et al., 2007).", "Its base functional and its rule for d shells were kept here partly because the alternatives overshot measured gaps further, and this crystal may have been among those compared."]}, "notes": ["The method is poor for magnets. In our tests the gaps of Fe₂O₃, MnO and NiO lay 0.6, 1.6 and 3.3 eV under the measured ones, Cr₂O₃'s wasn't widened, and CoO's and EuO's stayed closed. Both spins have the same correction here, but Doumont, Tran and Blaha (2019) did little better on the first five with one that depends on the spin. It can also err the other way: ferromagnetic GdN got a least direct gap of 1.9 eV, for a measured optical gap of 0.9 (Trodahl et al., 2007)."], "structure": {"cell": {"a": 7.934, "b": 15.711, "c": 3.528, "beta": 100.12}, "sites": [["Gd", "2a", 0.0018, 0, -0.0058], ["Cd", "4b", 0.1435, 0.3874, 0.336], ["Cd", "4b", 0.2677, 0.1842, 0.6394], ["B", "2a", 0.3752, 0, 0.7082], ["B", "4b", 0.4579, 0.3036, 0.091], ["O", "2a", 0.2011, 0, 0.5849], ["O", "2a", 0.8224, 0, 0.4209], ["O", "4b", 0.0968, 0.1435, 0.0736], ["O", "4b", 0.298, 0.3255, 0.8963], ["O", "4b", 0.4614, 0.0764, 0.7691], ["O", "4b", 0.4797, 0.232, 0.3158]], "relaxed_in": "r²SCAN", "starting_structure": "a measured one from the Crystallography Open Database"}, "values": {"band_gap_in_PBEsol-1/2_in_eV": 4.19, "excess_of_the_least_direct_gap_over_the_band_gap_in_PBEsol-1/2_in_eV": 0}, "notes_on_the_results": {"notes": ["Band gap in PBEsol-1/2, by VASP, on the structure and in the magnetic order that r²SCAN gave: 4.19 eV, direct. That is in the zone of the magnetic cell, which is twice as large as the crystal's primitive cell and folds its bands.", "In plain PBEsol, the valence top's projection on the atoms' orbitals is 87% O p and 12% Cd d. Gd 4f and Cd 4d each held at least a quarter of the top at a later stage, once another shell had been corrected. Half an electron was taken from each of O 2p, Gd 4f and Cd 4d.", "The radii were scanned on a coarser k-mesh, where plain PBEsol gives a gap of 1.97 eV. Each shell was scanned with the other kept shells corrected. With O 2p's potential cut off at 1.51, 1.76 and 2.06 Å, the gap is 4.01, 4.19 and 3.55 eV, against 2.13 without it, so 1.68 Å was taken, at the peak of a curve through those. With Gd 4f's potential cut off at 0.46 and 0.54 Å, the gap is 4.17 and 3.90 eV, against 3.84 without it, so 0.46 Å was taken, though that is the least radius that was tried. With Cd 4d's potential cut off at 0.96, 1.13 and 1.32 Å, the gap is 4.17, 4.20 and 3.98 eV, against 3.75 without it, so 1.07 Å was taken, at the peak of a curve through those.", "With the correction, the projection is 86% O p and 13% Cd d at the valence top, and 99% Gd f at the conduction bottom. The correction of Gd 4f is doubtful, since it ends with much of the conduction bottom and little of the top.", "Band gap in r²SCAN itself, by our DFT code in the ground state: 2.63 eV, indirect.", "Moments within atomic spheres in PBEsol-1/2: Gd 6.82 μB (r²SCAN has 6.84)."]}, "run_times": {"this_calculation": ["VASP, PBEsol-1/2 ground state and band-edge search, with the coarser runs that choose the correction (36 atoms, 24 k-points, spin-polarised): 2.4 h on 16 vCPUs (AMD EPYC)."]}}